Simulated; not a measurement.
{"formula": "Cs2NpBr2Cl4", "space_group": "I4/mmm", "property": "electric field gradients and quadrupole couplings", "method": {"name": "r²SCAN+U (U = 1 eV on Np)", "program": "dft", "known_error": "In our tests on 74 crystals, none a known magnet or with a U, 83 quadrupole couplings lay typically 10% from the measured ones, but small ones can be far off, and in four salts with nearly degenerate d orbitals Fe's Mössbauer splittings were mostly 1.6 to 3 times too large."}, "notes": ["The gradients are for atoms at rest. Vzz is the tensor's principal value of largest size. A coupling is the size of eQVzz/h, for the isotope's tabulated quadrupole moment Q (Stone, IAEA, INDC(NDS)-0833, 2021).", "Spin–orbit coupling is left out, which can move the gradients at and beside Np. In our tests it moved some heavy elements' by next to nothing, and Bi's in Bi₂Se₃ by over half.", "The gradients are those of the magnetic state, whose order, uneven filling of the orbitals or slight distortion can give a site a gradient or an asymmetry that the structure's symmetry forbids. Where it makes a site's atoms differ, the largest is given. An NQR line leaves out the hyperfine field of that order, which would split it.", "The remaining notes are on the crystal's structure and ground state.", "The ground state's moments on neptunium are the spins alone, without the orbital moments that spin–orbit coupling brings. The real moments on neptunium, and their order, may be quite different, or they may vanish.", "With spin–orbit coupling a gap in r²SCAN+U is usually too narrow, so it needn't be nearer the real one than the gap without.", "r²SCAN+U can choose the wrong magnetic order, or give one to a crystal that really has none."], "caution": "The crystal's structure or ground state is in some doubt; see the notes after the results.", "structure": {"cell": {"a": 7.714, "c": 10.836}, "sites": [["Cs", "4d", 0, 0.5, 0.25], ["Np", "2a", 0, 0, 0], ["Br", "4e", 0, 0, 0.2561], ["Cl", "8h", 0.239, 0.239, 0]], "relaxed_in": "r²SCAN+U (U = 1 eV on Np)", "starting_structure": "a calculated one from the Alexandria database"}, "values": {"sites": {"Cs": {"Vzz_1e21_V_per_m2": 0.94, "asymmetry": 0.0, "isotope": "133Cs", "quadrupole_coupling_size_MHz": 0.078, "highest_NQR_line_MHz": 0.017}, "Np": {"Vzz_1e21_V_per_m2": null}, "Br": {"Vzz_1e21_V_per_m2": 8.13, "asymmetry": 0.0, "isotope": "79Br", "quadrupole_coupling_size_MHz": 60.7, "highest_NQR_line_MHz": 30.3}, "Cl": {"Vzz_1e21_V_per_m2": 3.17, "asymmetry": 0.01, "Vzz_axis": "at right angles to c (towards a neighbouring Np)", "isotope": "35Cl", "quadrupole_coupling_size_MHz": 6.26, "highest_NQR_line_MHz": 3.13}}}, "ground_state": {"method": "r²SCAN+U", "program": "dft", "energy_above_hull_meV_per_atom": 4, "magnetic_order": "antiferromagnetic", "kind_of_order_is_decided_in_this_method": false}, "notes_on_the_results": {"notes": ["In 10²¹ V/m², Vzz comes out as +12.6 (asymmetry 0.00) at Np. That isn't given as a value, since the f shell may be partly filled, and this calculation can't be relied on for which of its orbitals are filled.", "Among the atoms of Cl, Vzz lies along 2 different directions.", "By Löwdin's projections, Cl's p orbital along the axis of Vzz holds 1.73 electrons, and the two across it 1.82 each on average. These counts move charge from anions to cations, so they compare only between sites with like neighbours, and to about 0.03 electron. In our tests an imbalance of under 0.2 electron followed the gradient poorly.", "The remaining notes are on the crystal's structure and ground state.", "The magnetic order is undecided, since the lowest states are too close to rank with confidence. The spins lie 7.7 Å or more apart and hardly couple, so they would be paramagnetic at all but the lowest temperatures.", "The gap depends on the order: in r²SCAN+U and on the same k-points, another state, with a net moment of 3.0 μB per formula unit, has a gap that is 0.14 eV narrower.", "The electrons with a U may settle in several states, and this is the lowest that a search found in this cell."]}, "run_times": {"this_property": ["r²SCAN+U single point with electric field gradients (18 atoms, 64 k-points, spin-polarised): 21 s on 16 vCPUs (Intel Xeon).", "r²SCAN+U single point (18 atoms, 64 k-points, spin-polarised): 20 s on 16 vCPUs (Intel Xeon).", "Together these used 11 vCPU-minutes."]}}